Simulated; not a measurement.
{"formula": "Co2Pd", "space_group": "Fd-3m", "property": "magnetocrystalline anisotropy and orbital moments", "method": {"name": "r²SCAN with spin–orbit coupling, by second variation with a local stand-in for r²SCAN's exchange–correlation kernel in the spins' response", "program": "dft", "known_error": "We haven't tested its orbital moments against measurements."}, "notes": ["Orbital moments are means over a site's atoms, within atomic spheres, in second variation, and positive where parallel to the atom's spin.", "The finest k-mesh has 512 points, with 53 empty bands and a smearing of 0.1 eV.", "The remaining notes are on the crystal's structure and ground state.", "r²SCAN puts the magnetic metals Cr, Fe and Co too low in energy beside many of their compounds, so one that has been made can seem unstable, most of all where that element is among its competing phases.", "r²SCAN can give a metal moments that are too large, or that the real one lacks, and can choose the wrong order."], "values": {"anisotropy_constant_MJ_per_m3": null, "spin_magnetisation_T": 1.32, "orbital_moments_μB": {"spins along a": {"Co": 0.064, "Pd": 0.025}}}, "structure": {"origin_choice": 2, "cell": {"a": 6.68}, "sites": [["Co", "16c", 0, 0, 0], ["Pd", "8b", 0.375, 0.375, 0.375]], "relaxed_in": "r²SCAN", "starting_structure": "a calculated one from the Open Quantum Materials Database"}, "ground_state": {"method": "r²SCAN", "program": "dft", "energy_above_hull_meV_per_atom": 32, "magnetic_order": "ferromagnetic"}, "notes_on_the_results": {"notes": ["Spin–orbit coupling is added to the collinear state by second variation. In r²SCAN the spin moments within atomic spheres are Co 2.10, Pd 0.26 μB.", "The crystal and its order are cubic, so to second order in the coupling no direction is favoured. The fourth-order constant that is left isn't calculated. In a metal it is usually some hundredths of a MJ/m³, but can be much more where an atom has a large orbital moment."]}, "run_times": {"this_property": ["r²SCAN single point with force-theorem magnetic anisotropy (6 atoms, 8×8×8 k-mesh, spin-polarised): 27 s on 4 vCPUs (AMD EPYC)."]}}